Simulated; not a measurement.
{"formula": "Hf7SiO16", "space_group": "P1", "property": "electric field gradients and quadrupole couplings", "method": {"name": "r²SCAN", "program": "dft", "known_error": "In our tests on 74 crystals, 83 quadrupole couplings of various elements lay typically 10% from the measured ones, and within 25% four times in five, though small ones can be far off."}, "notes": ["The gradients are for atoms at rest. Vzz is the tensor's principal value of largest size. A coupling is the size of eQVzz/h, for the isotope's tabulated quadrupole moment Q (Stone, IAEA, INDC(NDS)-0833, 2021). A site's number counts its element's sites in the structure's order.", "Spin–orbit coupling is left out, which can move the gradients at and beside Hf. In our tests it moved some heavy elements' by next to nothing, and Bi's in Bi₂Se₃ by over half.", "The remaining notes are on the crystal's structure and ground state.", "The gap in r²SCAN is typically 20 to 30% too narrow, by our tests."], "caution": "Some of these results are doubtful; see the notes after them.", "structure": {"cell": {"a": 7.308, "b": 7.363, "c": 10.115, "alpha": 84.46, "beta": 84.44, "gamma": 86.27}, "sites": [["Hf", "1a", 0, 0, 0], ["Hf", "1a", 0.001, 0.0224, 0.4892], ["Hf", "1a", 0.1693, 0.2613, 0.2176], ["Hf", "1a", 0.1904, 0.2367, 0.7384], ["Hf", "1a", 0.2032, 0.7298, 0.2293], ["Hf", "1a", 0.228, 0.7095, 0.7061], ["Hf", "1a", 0.4604, 0.0563, 0.499], ["Hf", "1a", 0.4912, 0.4981, 0.9871], ["Hf", "1a", 0.6586, 0.78, 0.2157], ["Hf", "1a", 0.6766, 0.7621, 0.7271], ["Hf", "1a", 0.7004, 0.2385, 0.2254], ["Hf", "1a", 0.7165, 0.2256, 0.7226], ["Hf", "1a", 0.9458, 0.5385, 0.4892], ["Hf", "1a", 0.9725, 0.5509, 0.9833], ["Si", "1a", 0.4914, 0.057, 0.9861], ["Si", "1a", 0.5122, 0.5315, 0.4725], ["O", "1a", 0.0369, 0.7957, 0.3961], ["O", "1a", 0.06, 0.7941, 0.8818], ["O", "1a", 0.1168, 0.48, 0.3279], ["O", "1a", 0.13, 0.9953, 0.1681], ["O", "1a", 0.1518, 0.4655, 0.8297], ["O", "1a", 0.1891, 0.9846, 0.6326], ["O", "1a", 0.2345, 0.5278, 0.0877], ["O", "1a", 0.2478, 0.1097, 0.388], ["O", "1a", 0.2744, 0.0879, 0.9194], ["O", "1a", 0.3, 0.5138, 0.5701], ["O", "1a", 0.4198, 0.6776, 0.3406], ["O", "1a", 0.4312, 0.6714, 0.8288], ["O", "1a", 0.4329, 0.2143, 0.121], ["O", "1a", 0.4512, 0.8421, 0.0863], ["O", "1a", 0.4522, 0.1922, 0.6634], ["O", "1a", 0.4861, 0.7906, 0.5844], ["O", "1a", 0.5375, 0.326, 0.4029], ["O", "1a", 0.5598, 0.2719, 0.898], ["O", "1a", 0.6256, 0.9634, 0.8525], ["O", "1a", 0.6275, 0.9909, 0.3338], ["O", "1a", 0.6497, 0.5068, 0.1398], ["O", "1a", 0.6636, 0.479, 0.6101], ["O", "1a", 0.7225, 0.034, 0.0823], ["O", "1a", 0.7237, 0.6118, 0.3886], ["O", "1a", 0.7485, 0.0155, 0.5985], ["O", "1a", 0.7515, 0.5719, 0.8809], ["O", "1a", 0.9094, 0.2049, 0.3439], ["O", "1a", 0.929, 0.736, 0.1285], ["O", "1a", 0.9363, 0.1663, 0.8379], ["O", "1a", 0.9498, 0.7017, 0.6426], ["O", "1a", 0.9559, 0.2952, 0.0901], ["O", "1a", 0.9846, 0.2883, 0.5984]], "relaxed_in": "r²SCAN", "starting_structure": "a calculated one from the Open Quantum Materials Database"}, "values": {"sites": {"Hf1": {"Vzz_1e21_V_per_m2": -28.7, "asymmetry": 0.69, "isotope": "177Hf", "quadrupole_coupling_size_MHz": 2340, "highest_NQR_line_MHz": 476}, "Hf2": {"Vzz_1e21_V_per_m2": -15.6, "asymmetry": 0.79, "isotope": "177Hf", "quadrupole_coupling_size_MHz": 1272, "highest_NQR_line_MHz": 255}, "Hf3": {"Vzz_1e21_V_per_m2": -19.4, "asymmetry": 0.37, "isotope": "177Hf", "quadrupole_coupling_size_MHz": 1580, "highest_NQR_line_MHz": 334}, "Hf4": {"Vzz_1e21_V_per_m2": -35.0, "asymmetry": 0.77, "isotope": "177Hf", "quadrupole_coupling_size_MHz": 2848, "highest_NQR_line_MHz": 571}, "Hf5": {"Vzz_1e21_V_per_m2": -25.2, "asymmetry": 0.59, "isotope": "177Hf", "quadrupole_coupling_size_MHz": 2057, "highest_NQR_line_MHz": 424}, "Hf6": {"Vzz_1e21_V_per_m2": -10.8, "asymmetry": 0.22, "isotope": "177Hf", "quadrupole_coupling_size_MHz": 876, "highest_NQR_line_MHz": 187}, "Hf7": {"Vzz_1e21_V_per_m2": 27.3, "asymmetry": 0.74, "isotope": "177Hf", "quadrupole_coupling_size_MHz": 2225, "highest_NQR_line_MHz": 449}, "Hf8": {"Vzz_1e21_V_per_m2": 31.0, "asymmetry": 0.28, "isotope": "177Hf", "quadrupole_coupling_size_MHz": 2526, "highest_NQR_line_MHz": 537}, "Hf9": {"Vzz_1e21_V_per_m2": 11.2, "asymmetry": 0.5, "isotope": "177Hf", "quadrupole_coupling_size_MHz": 912, "highest_NQR_line_MHz": 190}, "Hf10": {"Vzz_1e21_V_per_m2": 23.6, "asymmetry": 0.26, "isotope": "177Hf", "quadrupole_coupling_size_MHz": 1919, "highest_NQR_line_MHz": 408}, "Hf11": {"Vzz_1e21_V_per_m2": -17.6, "asymmetry": 0.4, "isotope": "177Hf", "quadrupole_coupling_size_MHz": 1437, "highest_NQR_line_MHz": 303}, "Hf12": {"Vzz_1e21_V_per_m2": 23.4, "asymmetry": 0.55, "isotope": "177Hf", "quadrupole_coupling_size_MHz": 1903, "highest_NQR_line_MHz": 395}, "Hf13": {"Vzz_1e21_V_per_m2": 30.4, "asymmetry": 0.61, "isotope": "177Hf", "quadrupole_coupling_size_MHz": 2474, "highest_NQR_line_MHz": 509}, "Hf14": {"Vzz_1e21_V_per_m2": 15.3, "asymmetry": 0.73, "isotope": "177Hf", "quadrupole_coupling_size_MHz": 1250, "highest_NQR_line_MHz": 253}, "Si1": {"Vzz_1e21_V_per_m2": 1.55, "asymmetry": 0.27}, "Si2": {"Vzz_1e21_V_per_m2": -2.5, "asymmetry": 0.86}, "O1": {"Vzz_1e21_V_per_m2": -0.89, "asymmetry": 0.8, "Vzz_axis": "at 87° to its shortest bond (to Hf)", "isotope": "17O", "quadrupole_coupling_size_MHz": 0.553, "highest_NQR_line_MHz": 0.151}, "O2": {"Vzz_1e21_V_per_m2": 1.68, "asymmetry": 0.15, "Vzz_axis": "at 23° to its shortest bond (to Hf)", "isotope": "17O", "quadrupole_coupling_size_MHz": 1.04, "highest_NQR_line_MHz": 0.311}, "O3": {"Vzz_1e21_V_per_m2": 1.27, "asymmetry": 0.97, "isotope": "17O", "quadrupole_coupling_size_MHz": 0.784, "highest_NQR_line_MHz": 0.208}, "O4": {"Vzz_1e21_V_per_m2": -3.45, "asymmetry": 0.52, "Vzz_axis": "at 82° to its shortest bond (to Hf)", "isotope": "17O", "quadrupole_coupling_size_MHz": 2.14, "highest_NQR_line_MHz": 0.611}, "O5": {"Vzz_1e21_V_per_m2": -1.64, "asymmetry": 0.58, "Vzz_axis": "at 68° to its shortest bond (to Hf)", "isotope": "17O", "quadrupole_coupling_size_MHz": 1.02, "highest_NQR_line_MHz": 0.288}, "O6": {"Vzz_1e21_V_per_m2": -1.59, "asymmetry": 0.27, "Vzz_axis": "at 47° to its shortest bond (to Hf)", "isotope": "17O", "quadrupole_coupling_size_MHz": 0.984, "highest_NQR_line_MHz": 0.291}, "O7": {"Vzz_1e21_V_per_m2": 1.52, "asymmetry": 0.64, "Vzz_axis": "at 71° to its shortest bond (to Hf)", "isotope": "17O", "quadrupole_coupling_size_MHz": 0.941, "highest_NQR_line_MHz": 0.264}, "O8": {"Vzz_1e21_V_per_m2": 1.65, "asymmetry": 0.49, "Vzz_axis": "at 19° to its shortest bond (to Hf)", "isotope": "17O", "quadrupole_coupling_size_MHz": 1.02, "highest_NQR_line_MHz": 0.293}, "O9": {"Vzz_1e21_V_per_m2": 7.7, "asymmetry": 0.31, "Vzz_axis": "towards a neighbouring Si", "isotope": "17O", "quadrupole_coupling_size_MHz": 4.77, "highest_NQR_line_MHz": 1.4}, "O10": {"Vzz_1e21_V_per_m2": 7.22, "asymmetry": 0.04, "Vzz_axis": "towards a neighbouring Si", "isotope": "17O", "quadrupole_coupling_size_MHz": 4.47, "highest_NQR_line_MHz": 1.34}, "O11": {"Vzz_1e21_V_per_m2": 5.99, "asymmetry": 0.21, "Vzz_axis": "towards a neighbouring Si", "isotope": "17O", "quadrupole_coupling_size_MHz": 3.71, "highest_NQR_line_MHz": 1.1}, "O12": {"Vzz_1e21_V_per_m2": -1.18, "asymmetry": 0.68, "Vzz_axis": "at 69° to its shortest bond (to Hf)", "isotope": "17O", "quadrupole_coupling_size_MHz": 0.732, "highest_NQR_line_MHz": 0.204}, "O13": {"Vzz_1e21_V_per_m2": 5.05, "asymmetry": 0.24, "Vzz_axis": "at 15° to its shortest bond (to Si)", "isotope": "17O", "quadrupole_coupling_size_MHz": 3.13, "highest_NQR_line_MHz": 0.927}, "O14": {"Vzz_1e21_V_per_m2": 6.4, "asymmetry": 0.11, "Vzz_axis": "towards a neighbouring Si", "isotope": "17O", "quadrupole_coupling_size_MHz": 3.96, "highest_NQR_line_MHz": 1.19}, "O15": {"Vzz_1e21_V_per_m2": -3.14, "asymmetry": 0.54, "Vzz_axis": "at 88° to its shortest bond (to Hf)", "isotope": "17O", "quadrupole_coupling_size_MHz": 1.95, "highest_NQR_line_MHz": 0.555}, "O16": {"Vzz_1e21_V_per_m2": 1.56, "asymmetry": 0.21, "Vzz_axis": "at 85° to its shortest bond (to Hf)", "isotope": "17O", "quadrupole_coupling_size_MHz": 0.967, "highest_NQR_line_MHz": 0.288}, "O17": {"Vzz_1e21_V_per_m2": 6.87, "asymmetry": 0.56, "Vzz_axis": "towards a neighbouring Si", "isotope": "17O", "quadrupole_coupling_size_MHz": 4.25, "highest_NQR_line_MHz": 1.21}, "O18": {"Vzz_1e21_V_per_m2": 3.88, "asymmetry": 0.82, "Vzz_axis": "towards a neighbouring Si", "isotope": "17O", "quadrupole_coupling_size_MHz": 2.4, "highest_NQR_line_MHz": 0.654}, "O19": {"Vzz_1e21_V_per_m2": 6.66, "asymmetry": 0.41, "Vzz_axis": "towards a neighbouring Si", "isotope": "17O", "quadrupole_coupling_size_MHz": 4.12, "highest_NQR_line_MHz": 1.2}, "O20": {"Vzz_1e21_V_per_m2": 1.65, "asymmetry": 0.8, "Vzz_axis": "at 21° to its shortest bond (to Hf)", "isotope": "17O", "quadrupole_coupling_size_MHz": 1.02, "highest_NQR_line_MHz": 0.28}, "O21": {"Vzz_1e21_V_per_m2": -1.78, "asymmetry": 0.9, "Vzz_axis": "at 75° to its shortest bond (to Hf)", "isotope": "17O", "quadrupole_coupling_size_MHz": 1.1, "highest_NQR_line_MHz": 0.297}, "O22": {"Vzz_1e21_V_per_m2": 4.91, "asymmetry": 0.31, "Vzz_axis": "towards a neighbouring Si", "isotope": "17O", "quadrupole_coupling_size_MHz": 3.04, "highest_NQR_line_MHz": 0.894}, "O23": {"Vzz_1e21_V_per_m2": 3.45, "asymmetry": 0.18, "Vzz_axis": "towards a neighbouring Si", "isotope": "17O", "quadrupole_coupling_size_MHz": 2.14, "highest_NQR_line_MHz": 0.637}, "O24": {"Vzz_1e21_V_per_m2": 3.66, "asymmetry": 0.91, "Vzz_axis": "towards a neighbouring Si", "isotope": "17O", "quadrupole_coupling_size_MHz": 2.27, "highest_NQR_line_MHz": 0.609}, "O25": {"Vzz_1e21_V_per_m2": -1.78, "asymmetry": 0.71, "Vzz_axis": "at 19° to its shortest bond (to Hf)", "isotope": "17O", "quadrupole_coupling_size_MHz": 1.1, "highest_NQR_line_MHz": 0.306}, "O26": {"Vzz_1e21_V_per_m2": -0.56, "asymmetry": 0.18, "Vzz_axis": "at 44° to its shortest bond (to Hf)", "isotope": "17O", "quadrupole_coupling_size_MHz": 0.348, "highest_NQR_line_MHz": 0.104}, "O27": {"Vzz_1e21_V_per_m2": -1.82, "asymmetry": 0.78, "Vzz_axis": "at 74° to its shortest bond (to Hf)", "isotope": "17O", "quadrupole_coupling_size_MHz": 1.13, "highest_NQR_line_MHz": 0.309}, "O28": {"Vzz_1e21_V_per_m2": -1.81, "asymmetry": 0.2, "Vzz_axis": "along b", "isotope": "17O", "quadrupole_coupling_size_MHz": 1.12, "highest_NQR_line_MHz": 0.334}, "O29": {"Vzz_1e21_V_per_m2": 2.39, "asymmetry": 0.4, "Vzz_axis": "at 54° to its shortest bond (to Hf)", "isotope": "17O", "quadrupole_coupling_size_MHz": 1.48, "highest_NQR_line_MHz": 0.43}, "O30": {"Vzz_1e21_V_per_m2": -2.36, "asymmetry": 0.9, "Vzz_axis": "at 87° to its shortest bond (to Hf)", "isotope": "17O", "quadrupole_coupling_size_MHz": 1.46, "highest_NQR_line_MHz": 0.392}, "O31": {"Vzz_1e21_V_per_m2": -1.45, "asymmetry": 0.68, "Vzz_axis": "at 31° to its shortest bond (to Hf)", "isotope": "17O", "quadrupole_coupling_size_MHz": 0.895, "highest_NQR_line_MHz": 0.25}, "O32": {"Vzz_1e21_V_per_m2": 1.06, "asymmetry": 0.87, "Vzz_axis": "at 68° to its shortest bond (to Hf)", "isotope": "17O", "quadrupole_coupling_size_MHz": 0.655, "highest_NQR_line_MHz": 0.177}}}, "ground_state": {"method": "r²SCAN", "program": "dft", "energy_above_hull_meV_per_atom": 96, "magnetic_order": "none"}, "notes_on_the_results": {"notes": ["By Löwdin's projections, O10's p orbital along the axis of Vzz holds 1.58 electrons, and the two across it 1.75 each on average; O17's p orbital along the axis of Vzz holds 1.59 electrons, and the two across it 1.75 each on average; O9's p orbital along the axis of Vzz holds 1.57 electrons, and the two across it 1.75 each on average. These counts move charge from anions to cations, so they compare only between sites with like neighbours, and to about 0.03 electron. In our tests an imbalance of under 0.2 electron followed the gradient poorly.", "Where the asymmetry is near 1, Vzz's sign and axis say little."]}, "run_times": {"this_property": ["r²SCAN single point with electric field gradients (48 atoms, 75 k-points): 73 s on 16 vCPUs (AMD EPYC).", "r²SCAN single point (48 atoms, 75 k-points): 3.4 min on 16 vCPUs (AMD EPYC).", "Together these used 73 vCPU-minutes."]}}